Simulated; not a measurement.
{"formula": "Mn2S3", "space_group": "C2/m", "property": "electric field gradients and quadrupole couplings", "method": {"name": "r²SCAN", "program": "dft", "known_error": "In our tests on 74 crystals, none a known magnet or with a U, 83 quadrupole couplings lay typically 10% from the measured ones, but small ones can be far off, and in four salts with nearly degenerate d orbitals Fe's Mössbauer splittings were mostly 1.6 to 3 times too large."}, "notes": ["The gradients are for atoms at rest. Vzz is the tensor's principal value of largest size. A coupling is the size of eQVzz/h, for the isotope's tabulated quadrupole moment Q (Stone, IAEA, INDC(NDS)-0833, 2021). A site's number counts its element's sites in the structure's order.", "The gradients are those of the magnetic state, whose order, uneven filling of the orbitals or slight distortion can give a site a gradient or an asymmetry that the structure's symmetry forbids. Where it makes a site's atoms differ, the largest is given. An NQR line leaves out the hyperfine field of that order, which would split it.", "The remaining notes are on the crystal's structure and ground state.", "Without a U, r²SCAN can turn an insulating sulfide or selenide with moments into a metal, as r²SCAN did GaV₄S₈ in our tests, though most such metals had no gap in HSE06 either.", "r²SCAN can give a metal moments that are too large, or that the real one lacks, and can choose the wrong order.", "r²SCAN's large moments on Mn made several metals' volumes over 5% too large in our tests."], "caution": "Some of these results are doubtful; see the notes after them.", "values": {"sites": {"Mn1": {"Vzz_1e21_V_per_m2": 2.76, "asymmetry": 0.01, "Vzz_axis": "towards a neighbouring S", "isotope": "55Mn", "quadrupole_coupling_size_MHz": 22.0, "highest_NQR_line_MHz": 6.6}, "Mn2": {"Vzz_1e21_V_per_m2": -2.03, "asymmetry": 0.13, "Vzz_axis": "towards a neighbouring S", "isotope": "55Mn", "quadrupole_coupling_size_MHz": 16.2, "highest_NQR_line_MHz": 4.84}, "Mn3": {"Vzz_1e21_V_per_m2": -0.56, "asymmetry": 0.39, "Vzz_axis": "towards a neighbouring S", "isotope": "55Mn", "quadrupole_coupling_size_MHz": 4.43, "highest_NQR_line_MHz": 1.29}, "S1": {"Vzz_1e21_V_per_m2": 2.07, "asymmetry": 0.14, "isotope": "33S", "quadrupole_coupling_size_MHz": 3.48, "highest_NQR_line_MHz": 1.74}, "S2": {"Vzz_1e21_V_per_m2": -2.38, "asymmetry": 0.84, "isotope": "33S", "quadrupole_coupling_size_MHz": 3.99, "highest_NQR_line_MHz": 2.22}}}, "structure": {"cell": {"a": 6.095, "b": 10.513, "c": 6.179, "beta": 109.87}, "sites": [["Mn", "2a", 0, 0, 0], ["Mn", "2d", 0, 0.5, 0.5], ["Mn", "4g", 0, 0.3388, 0], ["S", "4i", 0.2643, 0, 0.7467], ["S", "8j", 0.248, 0.1604, 0.2244]], "relaxed_in": "r²SCAN", "starting_structure": "a calculated one from the Alexandria database"}, "ground_state": {"method": "r²SCAN", "program": "dft", "energy_above_hull_meV_per_atom": 20, "magnetic_order": "ferromagnetic", "kind_of_order_is_decided_in_this_method": false}, "notes_on_the_results": {"notes": ["By Löwdin's projections, Mn1's d orbitals hold 5.32 electrons, and dxy + dx²−y² − (dxz + dyz)/2 − dz² is −0.09, with z along the axis of Vzz; Mn2's d orbitals hold 5.30 electrons, and dxy + dx²−y² − (dxz + dyz)/2 − dz² is +0.01, with z along the axis of Vzz; Mn3's d orbitals hold 5.33 electrons, and dxy + dx²−y² − (dxz + dyz)/2 − dz² is +0.05, with z along the axis of Vzz. These counts move charge from anions to cations, so they compare only between sites with like neighbours, and to about 0.03 electron. A positive imbalance makes Vzz more positive, but uneven p orbitals, which aren't counted, often outweigh it.", "At S1 and S2, a coarser mesh of k-points may change the gradient by up to a quarter, or by 0.04 × 10²¹ V/m² where it is small.", "Where the asymmetry is near 1, Vzz's sign and axis say little.", "The remaining notes are on the crystal's structure and ground state.", "The magnetic order is undecided, since the lowest states are too close to rank with confidence."]}, "run_times": {"this_property": ["r²SCAN single point with electric field gradients, 2 runs (10 atoms, spin-polarised): 79 s (2,048 k-points) and 83 s (972 k-points) on 16 vCPUs.", "r²SCAN single point (10 atoms, 8×8×8 k-mesh, spin-polarised): 58 s on 16 vCPUs (Intel Xeon).", "Together these used 59 vCPU-minutes."]}}